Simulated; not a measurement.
{"formula": "SrCaS2", "space_group": "P4/mmm", "property": "effective masses", "method": {"name": "r²SCAN+rVV10 without spin–orbit coupling or phonons, as the bare bands' conductivity masses, averaged over each edge's carriers at 300 K", "program": "The DFT code and BoltzTraP2 26.3.1", "known_error": "In our tests against HSE06 with spin–orbit coupling, r²SCAN's mean masses were 8% off for the electrons of 12 semiconductors and 13% off for the holes of nine, which were mostly too light."}, "notes": ["A carrier's mass is the harmonic mean over directions.", "The distance to the next band is the least at one k-point, among the states within 0.1 eV of the edge.", "Spin–orbit coupling splits a degenerate valence top, and can make the holes' density-of-states mass lighter.", "The remaining notes are on the crystal's structure and ground state.", "The gap in r²SCAN+rVV10 is typically 20 to 30% too narrow, by our tests."], "caution": "Some of these results are doubtful; see the notes after them.", "structure": {"cell": {"a": 4.144, "c": 5.858}, "sites": [["Sr", "1a", 0, 0, 0], ["Ca", "1d", 0.5, 0.5, 0.5], ["S", "1b", 0, 0, 0.5], ["S", "1c", 0.5, 0.5, 0]], "relaxed_in": "r²SCAN+rVV10", "starting_structure": "a calculated one from the Materials Project"}, "values": {"electron_mass_mₑ": 0.43, "electron_masses_by_direction_mₑ": {"in the ab plane": 0.42, "along c": 0.43}, "electron_density_of_states_mass_mₑ": 1.0, "effective_density_of_conduction_states_at_300_K_per_cm3": 2.7e+19, "conduction_bottom_at": "Γ", "distance_to_the_next_conduction_band_eV": 0.0, "hole_mass_mₑ": 0.89, "hole_masses_by_direction_mₑ": {"in the ab plane": 0.85, "along c": 0.96}, "hole_density_of_states_mass_mₑ": 1.8, "effective_density_of_valence_states_at_300_K_per_cm3": 6.2e+19, "valence_top_at": "Γ", "distance_to_the_next_valence_band_eV": 0.0}, "ground_state": {"method": "r²SCAN+rVV10", "program": "dft", "energy_above_hull_meV_per_atom": 32, "magnetic_order": "none"}, "notes_on_the_results": {"notes": ["Two bands meet at the valence top, to within 5 meV.", "With spin–orbit coupling the conduction bottom is at M, so the electrons' masses may differ from these.", "The remaining notes are on the crystal's structure and ground state.", "Another structure of this formula, one from Alexandria in space group R-3m, lies 20 meV per atom below the crystal."]}, "run_times": {"this_property": ["r²SCAN+rVV10 single point with band energies, 6 runs (4 atoms, 96 k-points): from 6 s (bands at 60 k-points) to 10 s (bands at 320 k-points) on 4 vCPUs (AMD EPYC), summing to 48 s.", "BoltzTraP2, band interpolation and Boltzmann transport (4 atoms, 5 bands, 662 irreducible k-points): 25 s on 4 vCPUs (Intel Xeon).", "Together these used 4.9 vCPU-minutes."]}}